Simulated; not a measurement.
{"film": "amorphous Ga₂O₃", "defect": "none", "method": "Plane-wave PAW DFT in VASP 6.6.1, with the potentials In_d, Ga_d_GW, Zn, O and H, at 450 eV, in a periodic amorphous cell of about 72 metal atoms, made self-consistent at the one k-point (¼, ¼, ¼). Each run begins with a rough one in PBEsol, which in a charged cell gives a BRMIX warning, as it starts from neutral atoms. Every run is a single point at a structure that r²SCAN relaxed in our DFT code, in a cell that a learned potential had quenched. r²SCAN and LAK are meta-GGAs, and HSE06 is a screened hybrid. A quadrupole coupling, as NMR sees it, is C_Q = eQV_zz/h, where V_zz is the largest principal value in size of the electric field gradient at the nucleus, with the atoms at rest and no spin. η is that tensor's asymmetry, from 0 to 1, and near 1 the sign of C_Q means little. Q is 2.85783 for ²H, −25.58 for ¹⁷O, 772 for ¹¹⁵In, 107 for ⁷¹Ga and 122 for ⁶⁷Zn, in mb (Pyykkö, Mol. Phys. 116, 1328, 2018), the last good to 8%. The cores are frozen, so their polarisation is left out. Semicore r²SCAN frees the s and p shells under the metals' d shells, with their _sv_GW potentials at 520 eV. In, Ga and Zn count as bonded to O within 2.65, 2.35 and 2.5 Å, and to H within 2.45, 2.2 and 2.25, and H to O within 1.3.", "film's_making": "The film is modelled by 8 cubic, periodic and stoichiometric cells of 180 atoms, with no surface and no hydrogen of their own. A learned potential cooled each from a melt, at 10 K/ps from 1,900 to 700 K, at no pressure. r²SCAN relaxed the cells to zero pressure, though a cube keeps a shear stress of about 1 GPa, and aged them: it put a vacancy (neutral, and +2) or a proton at each O, or a hydride beside each metal atom, relaxed, undid that and relaxed again, and kept any form that was over 0.04 eV lower with no O–O or metal–metal bond. A wider search can still find lower ones. A sputtered or ALD film isn't made so, and its structure may differ.", "known_errors": "Against PySCF's r²SCAN with all electrons in 11 small molecules, the gradients at In, Ga and Zn were on average 10 to 12% too small with the usual potentials, and 2 to 4% with semicore ones, which free the next s and p shells. With either they were about 4% too small at O, and 3% too large at H. In four cells of amorphous InGaZnO₄, semicore potentials raised In's by 10%, Ga's by 9% and Zn's by 4%. No value here is corrected for that. In five defects' cells with the usual potentials, a cutoff of 600 eV or four k-points moved an element's in r²SCAN by under 1% on average. No larger cell was tried, and no second code has repeated a film.", "lab_check": "Against seven measured couplings of Zn, Ga and O in crystalline oxides and hydroxides, r²SCAN's median miss was 20%, which misses our bar of 15%, LAK's 20% and HSE06's 18%. r²SCAN's were 20 to 26% too small at three Ga, 43% at the one Zn, and up to 17% too large at three O. With semicore potentials, which we tried afterwards, its median miss was 18%. We found none at In or H, or in a film.", "series": "Quadrupole couplings: perfect cells of amorphous Ga₂O₃", "cell": {"name": "cell 3", "atoms": "Ga72 O108", "side_Å": 12.74, "film's_density_g/cm³": 5.26}, "⁷¹Ga": {"columns": "the atom (and its neighbours), its shortest and longest bonds in Å, C_Q in MHz in r²SCAN, LAK, HSE06 and semicore r²SCAN, and η in r²SCAN", "rows": ["0 (4 O) 1.86 1.90 -17.0 -16.9 -17.5 -18.5 0.95", "1 (5 O) 1.87 2.02 6.2 6.1 6.2 7.0 0.64", "2 (4 O) 1.82 1.90 -16.3 -16.2 -17.0 -18.0 0.36", "3 (5 O) 1.80 2.22 23.8 23.9 24.5 25.8 0.36", "4 (4 O) 1.80 1.88 -18.9 -19.0 -19.7 -20.4 0.64", "5 (5 O) 1.83 2.19 17.2 17.6 17.9 18.0 0.15", "6 (5 O) 1.88 2.01 -12.5 -12.7 -12.9 -13.5 0.19", "7 (5 O) 1.84 1.99 -17.0 -17.1 -17.5 -18.7 0.40", "8 (5 O) 1.88 2.01 18.8 19.1 19.3 20.0 0.76", "9 (4 O) 1.80 1.86 -18.4 -18.4 -19.1 -19.4 0.77", "10 (4 O) 1.87 1.91 12.7 12.8 13.1 14.1 0.36", "11 (4 O) 1.83 1.86 28.0 28.0 28.5 30.8 0.33", "12 (5 O) 1.86 1.97 15.4 15.4 15.8 18.0 0.43", "13 (4 O) 1.82 1.89 24.2 24.1 25.0 26.0 0.60", "14 (5 O) 1.85 2.02 -19.6 -19.8 -20.4 -21.2 0.43", "15 (5 O) 1.83 2.06 -11.4 -11.3 -11.8 -12.0 0.34", "16 (5 O) 1.89 1.99 29.8 30.2 30.6 31.6 0.04", "17 (5 O) 1.92 1.99 20.9 21.0 21.3 22.4 0.32", "18 (5 O) 1.88 2.17 13.8 13.8 14.1 15.4 0.07", "19 (5 O) 1.85 2.03 -19.8 -19.9 -20.4 -21.2 0.78", "20 (5 O) 1.85 2.23 -16.9 -17.2 -17.6 -18.8 0.52", "21 (5 O) 1.84 2.07 -20.0 -20.1 -20.6 -21.8 0.75", "22 (5 O) 1.81 2.10 -17.1 -17.2 -17.8 -18.4 0.13", "23 (6 O) 1.90 2.10 -13.8 -14.0 -14.4 -14.8 0.34", "24 (4 O) 1.83 1.94 20.8 21.0 21.4 23.9 0.76", "25 (4 O) 1.76 1.91 20.2 20.3 21.2 21.9 0.88", "26 (5 O) 1.89 2.11 18.1 18.4 18.7 19.3 0.77", "27 (5 O) 1.90 2.01 -15.7 -15.7 -16.1 -17.4 0.97", "28 (5 O) 1.87 1.96 -11.7 -11.6 -12.1 -12.6 0.55", "29 (5 O) 1.81 2.28 -27.8 -27.9 -28.6 -29.6 0.70", "30 (4 O) 1.82 1.83 -7.5 -7.5 -7.8 -8.1 0.27", "31 (4 O) 1.84 1.90 15.3 15.3 15.7 17.1 0.92", "32 (4 O) 1.83 1.89 -15.2 -15.2 -15.8 -16.8 0.44", "33 (4 O) 1.81 1.94 22.3 22.5 23.2 23.9 0.86", "34 (5 O) 1.89 2.04 17.0 17.0 17.4 18.6 0.29", "35 (4 O) 1.82 1.89 -17.4 -17.5 -18.0 -19.3 0.80", "36 (4 O) 1.85 1.91 32.7 32.8 33.4 36.0 0.20", "37 (4 O) 1.83 1.89 -11.8 -11.8 -12.4 -13.0 0.89", "38 (5 O) 1.88 2.05 -13.5 -13.6 -14.0 -14.6 0.60", "39 (4 O) 1.85 1.93 24.8 24.7 25.4 27.4 0.61", "40 (4 O) 1.82 1.85 2.8 -2.9 -2.9 -3.3 0.98", "41 (5 O) 1.88 2.09 -16.1 -16.4 -16.5 -17.9 0.92", "42 (4 O) 1.84 1.87 9.6 9.6 9.8 10.9 0.97", "43 (5 O) 1.88 2.05 8.5 8.6 8.9 9.4 0.63", "44 (5 O) 1.82 2.23 -20.3 -20.4 -21.2 -22.0 0.49", "45 (5 O) 1.87 2.14 -17.5 -17.7 -18.2 -19.4 0.34", "46 (4 O) 1.86 1.90 18.9 18.9 19.4 19.7 0.83", "47 (4 O) 1.81 1.86 17.3 17.2 17.9 18.6 0.94", "48 (5 O) 1.85 2.24 -15.9 -16.0 -16.5 -16.8 0.92", "49 (5 O) 1.84 2.11 -13.3 -13.4 -13.8 -14.5 0.89", "50 (5 O) 1.87 1.96 14.9 15.0 15.4 16.2 0.24", "51 (4 O) 1.83 1.87 -12.3 -12.4 -12.8 -13.9 0.91", "52 (6 O) 1.93 2.22 -16.2 -16.3 -16.8 -17.8 0.51", "53 (4 O) 1.81 1.92 -19.7 -19.8 -20.5 -20.9 0.82", "54 (5 O) 1.81 2.09 -23.6 -23.6 -24.2 -25.2 0.47", "55 (5 O) 1.86 1.98 9.9 9.9 10.2 11.1 0.84", "56 (5 O) 1.90 2.00 13.2 13.3 13.6 14.3 0.77", "57 (5 O) 1.81 2.15 -24.0 -24.1 -24.9 -26.0 0.76", "58 (5 O) 1.86 2.09 15.5 15.8 16.1 16.4 0.53", "59 (4 O) 1.82 1.88 23.5 23.4 24.3 25.5 0.10", "60 (5 O) 1.89 2.04 22.3 22.6 22.8 24.4 0.10", "61 (4 O) 1.85 1.89 2.2 2.2 2.3 2.2 0.65", "62 (4 O) 1.80 1.89 23.8 23.8 24.3 26.6 0.59", "63 (4 O) 1.80 1.89 -18.9 -18.8 -19.5 -20.6 0.89", "64 (4 O) 1.81 1.90 -21.6 -21.7 -22.4 -23.2 0.32", "65 (5 O) 1.82 2.13 -24.9 -25.0 -25.6 -26.8 0.36", "66 (6 O) 1.91 2.30 20.6 20.8 21.1 22.1 0.78", "67 (4 O) 1.78 1.88 17.2 17.2 17.6 19.1 0.90", "68 (5 O) 1.82 2.19 21.5 21.8 22.1 22.8 0.96", "69 (5 O) 1.86 1.99 10.4 -10.3 10.8 11.4 0.99", "70 (5 O) 1.88 2.01 15.9 15.9 16.4 17.2 0.16", "71 (5 O) 1.87 2.06 10.7 10.7 10.9 12.1 0.84"], "mean_size_of_C_Q_MHz": {"all": {"r²SCAN": 17.3, "LAK": 17.4, "HSE06": 17.8, "semicore r²SCAN": 18.8}, "the 29 with 4 O": {"r²SCAN": 17.6, "LAK": 17.7, "HSE06": 18.2, "semicore r²SCAN": 19.3}, "the 40 with 5 O": {"r²SCAN": 17.1, "LAK": 17.2, "HSE06": 17.6, "semicore r²SCAN": 18.5}, "the 3 with 6 O": {"r²SCAN": 16.9, "LAK": 17.0, "HSE06": 17.4, "semicore r²SCAN": 18.2}}}, "¹⁷O": {"columns": "the atom (and its neighbours), its shortest and longest bonds in Å, C_Q in MHz in r²SCAN, LAK, HSE06 and semicore r²SCAN, and η in r²SCAN", "rows": ["72 (Ga4) 1.91 2.23 2.34 2.24 2.41 2.35 0.66", "73 (Ga3) 1.87 1.97 5.79 5.47 5.97 5.80 0.86", "74 (Ga3) 1.87 1.98 4.89 4.62 5.03 4.91 0.55", "75 (Ga3) 1.83 1.96 5.70 5.40 5.87 5.72 0.47", "76 (Ga3) 1.87 1.96 4.44 4.27 4.57 4.46 0.25", "77 (Ga3) 1.80 2.01 5.82 5.36 6.05 5.84 0.66", "78 (Ga3) 1.86 2.09 6.32 5.99 6.48 6.34 0.34", "79 (Ga4) 1.83 2.24 -4.20 -3.99 -4.31 -4.22 0.36", "80 (Ga3) 1.90 2.01 7.04 6.70 7.22 7.07 0.29", "81 (Ga3) 1.86 1.95 4.96 4.74 5.08 4.99 0.43", "82 (Ga3) 1.91 2.01 5.06 4.77 5.22 5.07 0.67", "83 (Ga3) 1.83 2.05 -2.54 -2.39 -2.65 -2.55 0.95", "84 (Ga3) 1.81 2.23 4.18 3.90 4.34 4.20 0.04", "85 (Ga4) 1.93 2.10 3.40 3.16 3.55 3.40 0.30", "86 (Ga3) 1.85 1.92 4.54 4.29 4.68 4.56 0.27", "87 (Ga4) 1.91 2.04 2.23 2.17 2.22 2.24 0.82", "88 (Ga3) 1.81 1.91 5.95 5.56 6.18 5.97 0.51", "89 (Ga3) 1.84 1.89 4.84 4.57 4.97 4.86 0.19", "90 (Ga4) 1.90 2.30 3.86 3.70 3.97 3.88 0.14", "91 (Ga3) 1.82 1.85 5.51 5.05 5.77 5.53 0.27", "92 (Ga3) 1.80 1.98 4.82 4.51 4.99 4.83 0.68", "93 (Ga3) 1.84 2.06 5.80 5.42 6.01 5.81 0.54", "94 (Ga3) 1.85 1.93 5.87 5.47 6.07 5.89 0.28", "95 (Ga3) 1.85 2.00 5.95 5.68 6.09 5.97 0.46", "96 (Ga3) 1.88 1.96 6.09 5.71 6.29 6.11 0.30", "97 (Ga3) 1.86 2.05 6.48 6.19 6.62 6.50 0.16", "98 (Ga3) 1.87 1.94 6.67 6.34 6.83 6.70 0.10", "99 (Ga3) 1.82 1.86 4.90 4.47 5.18 4.93 0.58", "100 (Ga3) 1.86 1.89 5.40 5.04 5.62 5.42 0.53", "101 (Ga3) 1.91 1.95 4.08 3.90 4.16 4.10 0.93", "102 (Ga3) 1.80 2.02 5.12 4.85 5.26 5.13 0.51", "103 (Ga3) 1.88 1.93 5.32 5.07 5.43 5.35 0.26", "104 (Ga3) 1.81 1.92 4.37 4.08 4.55 4.39 0.23", "105 (Ga3) 1.85 2.13 -3.33 -3.15 3.45 -3.34 0.97", "106 (Ga3) 1.84 1.90 5.29 4.93 5.49 5.31 0.54", "107 (Ga3) 1.85 1.93 5.47 5.19 5.61 5.50 0.27", "108 (Ga3) 1.83 2.19 4.96 4.72 5.10 4.97 0.56", "109 (Ga3) 1.83 1.93 5.55 5.19 5.74 5.58 0.07", "110 (Ga3) 1.81 1.97 5.32 4.95 5.52 5.33 0.69", "111 (Ga3) 1.86 1.88 6.44 6.04 6.63 6.47 0.37", "112 (Ga4) 1.95 2.22 4.51 4.39 4.55 4.52 0.59", "113 (Ga3) 1.90 2.05 3.48 3.36 3.55 3.48 0.58", "114 (Ga3) 1.90 1.95 5.69 5.41 5.87 5.71 0.68", "115 (Ga3) 1.85 1.90 4.50 4.21 4.71 4.52 0.25", "116 (Ga3) 1.81 2.03 4.75 4.49 4.88 4.76 0.53", "117 (Ga3) 1.84 1.87 5.80 5.43 6.01 5.83 0.32", "118 (Ga3) 1.80 2.04 5.57 5.20 5.75 5.59 0.46", "119 (Ga3) 1.88 2.11 3.07 2.91 3.17 3.09 0.74", "120 (Ga4) 1.85 2.06 3.16 3.05 3.23 3.17 0.85", "121 (Ga3) 1.89 1.94 7.34 7.09 7.42 7.36 0.36", "122 (Ga3) 1.83 1.92 5.34 5.05 5.49 5.36 0.61", "123 (Ga3) 1.85 1.98 3.86 3.60 4.02 3.87 0.78", "124 (Ga3) 1.84 1.99 4.72 4.42 4.86 4.73 0.47", "125 (Ga3) 1.87 1.89 6.14 5.83 6.30 6.17 0.07", "126 (Ga3) 1.85 1.95 6.07 5.70 6.26 6.09 0.27", "127 (Ga4) 1.93 2.17 3.40 3.27 3.46 3.41 0.50", "128 (Ga3) 1.86 1.96 4.93 4.56 5.15 4.95 0.44", "129 (Ga3) 1.86 1.91 6.40 6.10 6.53 6.43 0.17", "130 (Ga3) 1.82 1.95 3.37 3.16 3.48 3.38 0.89", "131 (Ga3) 1.85 1.99 4.75 4.45 4.89 4.77 0.46", "132 (Ga3) 1.84 1.93 5.12 4.84 5.29 5.15 0.57", "133 (Ga3) 1.81 2.05 4.93 4.55 5.11 4.94 0.30", "134 (Ga3) 1.89 1.93 6.10 5.77 6.27 6.13 0.27", "135 (Ga3) 1.82 1.98 5.10 4.81 5.26 5.13 0.82", "136 (Ga3) 1.86 1.92 3.28 3.09 3.38 3.29 0.25", "137 (Ga3) 1.83 2.07 4.30 4.12 4.39 4.32 0.37", "138 (Ga3) 1.82 2.28 4.92 4.59 5.11 4.95 0.60", "139 (Ga3) 1.82 1.97 5.23 4.85 5.44 5.25 0.63", "140 (Ga3) 1.84 2.01 6.08 5.73 6.24 6.10 0.54", "141 (Ga3) 1.85 1.91 5.67 5.30 5.89 5.69 0.58", "142 (Ga3) 1.82 1.96 4.92 4.66 5.08 4.94 0.54", "143 (Ga3) 1.95 2.06 3.75 3.60 3.78 3.76 0.76", "144 (Ga3) 1.86 1.96 5.57 5.21 5.78 5.59 0.84", "145 (Ga3) 1.83 1.85 5.19 4.78 5.45 5.22 0.33", "146 (Ga3) 1.87 1.99 4.59 4.30 4.77 4.61 0.34", "147 (Ga3) 1.85 2.00 5.63 5.23 5.87 5.65 0.17", "148 (Ga3) 1.81 1.99 6.64 6.31 6.80 6.67 0.49", "149 (Ga3) 1.85 1.94 4.80 4.48 4.96 4.82 0.39", "150 (Ga3) 1.84 1.91 6.58 6.24 6.73 6.60 0.21", "151 (Ga3) 1.89 1.94 5.47 5.28 5.58 5.49 0.71", "152 (Ga4) 1.89 2.22 -2.45 -2.28 -2.58 -2.45 0.74", "153 (Ga3) 1.88 1.99 6.37 6.01 6.56 6.39 0.13", "154 (Ga4) 1.83 2.09 -3.10 -2.97 -3.19 -3.11 0.77", "155 (Ga3) 1.85 1.88 5.82 5.46 6.04 5.85 0.38", "156 (Ga3) 1.78 1.94 6.13 5.77 6.30 6.15 0.28", "157 (Ga3) 1.87 1.92 4.28 3.96 4.48 4.30 0.50", "158 (Ga4) 1.88 2.15 3.08 2.97 3.18 3.10 0.33", "159 (Ga3) 1.85 1.97 5.96 5.64 6.13 5.98 0.56", "160 (Ga2) 1.76 1.80 -5.66 -5.29 -5.90 -5.69 0.63", "161 (Ga3) 1.85 1.90 5.25 5.06 5.35 5.28 0.23", "162 (Ga3) 1.85 2.03 5.24 4.93 5.39 5.26 0.63", "163 (Ga3) 1.87 1.91 5.88 5.56 6.05 5.91 0.29", "164 (Ga3) 1.84 2.02 4.85 4.68 4.95 4.87 0.75", "165 (Ga3) 1.81 1.88 5.26 4.88 5.48 5.29 0.24", "166 (Ga3) 1.84 1.97 5.58 5.18 5.79 5.61 0.53", "167 (Ga3) 1.86 1.92 5.21 4.93 5.37 5.23 0.38", "168 (Ga3) 1.83 2.19 4.36 4.11 4.49 4.38 0.59", "169 (Ga3) 1.83 2.04 5.95 5.63 6.10 5.97 0.09", "170 (Ga3) 1.86 1.97 5.93 5.58 6.11 5.95 0.44", "171 (Ga3) 1.82 2.00 5.98 5.64 6.11 6.00 0.30", "172 (Ga3) 1.85 1.99 -4.86 -4.64 -5.02 -4.89 0.99", "173 (Ga3) 1.88 1.90 6.35 6.03 6.53 6.37 0.12", "174 (Ga3) 1.84 1.94 4.03 3.76 4.09 4.05 0.10", "175 (Ga3) 1.84 2.01 5.06 4.75 5.21 5.08 0.45", "176 (Ga3) 1.83 2.01 5.91 5.54 6.10 5.93 0.46", "177 (Ga3) 1.85 1.98 -3.49 -3.32 -3.61 -3.52 0.74", "178 (Ga3) 1.82 1.91 3.76 3.45 3.94 3.79 0.47", "179 (Ga3) 1.83 1.94 6.33 5.98 6.48 6.35 0.23"], "mean_size_of_C_Q_MHz": {"all": {"r²SCAN": 5.03, "LAK": 4.75, "HSE06": 5.19, "semicore r²SCAN": 5.05}, "the 96 with 3 metals": {"r²SCAN": 5.23, "LAK": 4.93, "HSE06": 5.4, "semicore r²SCAN": 5.25}, "the 11 with 4 metals": {"r²SCAN": 3.25, "LAK": 3.11, "HSE06": 3.33, "semicore r²SCAN": 3.26}}}, "run_times": ["r²SCAN ground state, with core levels and field gradients, in VASP (180 atoms): 475 s on 16 vCPUs (Intel Xeon).", "LAK ground state, with core levels and field gradients, in VASP (180 atoms): 823 s on 16 vCPUs (Intel Xeon).", "HSE06 ground state, with core levels and field gradients, in VASP (180 atoms): 2,224 s on 16 vCPUs (Intel Xeon).", "semicore r²SCAN ground state, with core levels and field gradients, in VASP (180 atoms): 2,101 s on 16 vCPUs (Intel Xeon)."]}